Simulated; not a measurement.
{"formula": "Ti2AuIn", "space_group": "P4/mmm", "property": "magnetic moments under pressure", "method": {"name": "r²SCAN, from cells of slightly less and more volume with the shape and atoms relaxed, at 0 K", "program": "dft", "known_error": "In our tests of r²SCAN on three strongly magnetic metals, the net moment's fall with pressure was within 12% of the measured one in two of them, but three times too small in YFe₂, and in 29 crystals whose d ln m/d ln V was 1 or more, another meta-GGA found no magnetic order in half, and typically differed by a factor of two in the rest."}, "notes": ["The values leave out spin–orbit coupling.", "The remaining notes are on the crystal's structure and ground state.", "r²SCAN can give a metal moments that are too large, or that the real one lacks, and can choose the wrong order."], "caution": "The crystal's structure or ground state is in some doubt; see the notes after the results.", "structure": {"cell": {"a": 4.09, "c": 4.278}, "sites": [["Ti", "2e", 0, 0.5, 0.5], ["Au", "1a", 0, 0, 0], ["In", "1c", 0.5, 0.5, 0]], "relaxed_in": "r²SCAN", "starting_structure": "a calculated one from the Alexandria database"}, "values": {"log_moment_slope_with_log_volume": 0.48, "hydrostatic_bulk_modulus_GPa": 127}, "ground_state": {"method": "r²SCAN", "program": "dft", "energy_above_hull_meV_per_atom": 0, "magnetic_order": "ferromagnetic", "kind_of_order_is_decided_in_this_method": false}, "notes_on_the_results": {"notes": ["With 2% less and more volume (steps of 0.02 in ln V), and the shape and atoms relaxed, in the same magnetic order, the pressure changes by +2.66 and −2.41 GPa, which is a bulk modulus of 127 GPa. Each 1% of volume changes a by 0.33% and c by 0.34%.", "The integral of the spin density's size, which is 0.57 μB per atom, changes by −0.90% when squeezed and by +1.03% when stretched, so d ln m/d ln V is 0.48. The net moment changes by −0.016 and +0.019 μB per formula unit.", "The remaining notes are on the crystal's structure and ground state.", "The magnetic order is undecided, since the lowest states are too close to rank with confidence."]}, "run_times": {"this_property": ["r²SCAN relaxation in a fixed cell, 7 runs (4 atoms, 2,816 k-points, spin-polarised, 1 step): 10 to 14 s each on 16 vCPUs (AMD EPYC), summing to 83 s."]}}